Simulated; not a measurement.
{"formula": "CoW(PO4)2", "space_group": "P2_1/m", "property": "band gap", "method": {"name": "HSE06, without phonons or spin–orbit coupling", "program": "dft", "known_error": "In our tests on 44 magnetic insulators of 3d metals, HSE06 missed the measured gap, mostly an edge of absorption, by 0.7 eV on average, and was usually too wide."}, "notes": ["Spin–orbit coupling, which is left out, may change this gap.", "An atomic sphere holds only a third to three quarters of a 4d or 5d ion's spin.", "Coordinates of k are in the reciprocal axes of the conventional cell.", "The remaining notes are on the crystal's structure and ground state.", "The gap in r²SCAN+U may be too narrow, but a U on Mo or W can also open a gap in a crystal that is really a metal.", "The magnetic orders were compared without spin–orbit coupling, which is strong on W, and can change which is lowest.", "r²SCAN+U can choose the wrong magnetic order, or give one to a crystal that really has none."], "caution": "Some of these results are doubtful; see the notes after them.", "values": {"band_gap_eV": 1.71, "gap_type": "indirect", "valence_top_at": "Γ", "conduction_bottom_at": "zone-boundary point k = (0.5, 0, 0)", "least_direct_gap_eV": 1.84, "least_direct_gap_at": "Γ", "band_gap_with_spin_orbit_eV": null, "sizes_of_the_largest_moments_within_atomic_spheres_μB": {"Co": 2.59, "W": 0.94}}, "structure": {"cell": {"a": 4.842, "b": 5.881, "c": 9.991, "beta": 91.99}, "sites": [["Co", "2e", 0.0782, 0.25, 0.2173], ["W", "2e", 0.4293, 0.25, 0.7203], ["P", "2e", 0.6076, 0.25, 0.4113], ["P", "2e", 0.8722, 0.25, 0.9103], ["O", "2e", 0.1766, 0.25, 0.8807], ["O", "2e", 0.3004, 0.25, 0.3887], ["O", "2e", 0.692, 0.25, 0.5588], ["O", "2e", 0.8283, 0.25, 0.0576], ["O", "4f", 0.2536, 0.5434, 0.6626], ["O", "4f", 0.2855, 0.5514, 0.1668]], "relaxed_in": "r²SCAN+U (U = 2.3 eV on Co and 3 eV on W)", "starting_structure": "a calculated one from the Materials Project"}, "ground_state": {"method": "r²SCAN+U", "program": "dft", "energy_above_hull_meV_per_atom": 56, "band_gap_eV": 1.86, "band_gap_with_spin_orbit_eV": 1.85, "magnetic_order": "antiferromagnetic"}, "notes_on_the_results": {"notes": ["HSE06 can hold up moments and open a false gap in a compound of a 4d or 5d metal that is really a metal, as many ruthenates and molybdates are.", "HSE06 with spin–orbit coupling isn't set up here for magnets. The change that the coupling makes in r²SCAN+U would leave a gap of 1.70 eV, but what it does to this partly filled shell there needn't hold in HSE06.", "The remaining notes are on the crystal's structure and ground state.", "The lowest calculated mixture of competing phases rests on the fitted energy of W, with which that metal's compounds are usually off by 0.1 eV for each of its atoms, and seldom by over 0.3. Alloys and other metal-rich compounds of W are left out in r²SCAN+U, and one of them might lower the mixture."]}, "run_times": {"this_property": ["HSE06 single point with band energies, 2 runs (24 atoms, 30 k-points, bands at 6 k-points, spin-polarised): 78 s to 1.7 min each on 16 vCPUs (AMD EPYC).", "PBEsol+U single point, 2 runs (24 atoms, 12 k-points, spin-polarised): 13 to 15 s each on 4 vCPUs (AMD EPYC).", "PBEsol+U search for the lowest filling of the orbitals (24 atoms, 12 k-points, spin-polarised, light settings): 2.4 min on 4 vCPUs (AMD EPYC).", "Together these used 60 vCPU-minutes."]}}